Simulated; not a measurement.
{"formula": "CaMg2N2", "space_group": "P-3m1", "property": "large polarons", "method": {"name": "r²SCAN, by Fröhlich's model and Feynman's solution of it, from the band masses, the Born charges and the vibrations at Γ", "program": "dft", "known_error": "In our tests on six simple semiconductors and halides, the electrons' coupling lay within 20% of the value that follows from measurements in five (listed by Devreese, arXiv:cond-mat/0004497) and was half of it in CuCl (whose measured phonon we took from memory), and holes, edges of d or f bands and compounds of Pb, Bi or Po weren't tested."}, "notes": ["Masses are in electron masses, at the polar phonons' energy from each band edge, and α is the Fröhlich coupling. The model leaves out short-range forces, which can trap a carrier whatever its α.", "The remaining notes are on the crystal's structure and ground state.", "The gap in r²SCAN is typically 20 to 30% too narrow, by our tests."], "values": {"electron_frohlich_coupling": 0.943, "electron_polaron_binding_meV": 63, "electron_polaron_mass_m_e": 0.3, "hole_frohlich_coupling": 2.09, "hole_polaron_binding_meV": 140, "hole_polaron_mass_m_e": 2.1, "mean_longitudinal_polar_phonon_meV": 66}, "structure": {"cell": {"a": 3.53, "c": 6.055}, "sites": [["Ca", "1a", 0, 0, 0], ["Mg", "2d", "1/3", "2/3", 0.3598], ["N", "2d", "1/3", "2/3", 0.733]], "relaxed_in": "r²SCAN", "starting_structure": "a calculated one from the Materials Project"}, "ground_state": {"method": "r²SCAN", "program": "dft", "energy_above_hull_meV_per_atom": 0, "magnetic_order": "none"}, "notes_on_the_results": {"notes": ["ε∞ is 5.16 and ε₀ is 15.7, and 1/ε∞ − 1/ε₀, as a mean over directions, is 0.129. The longitudinal polar modes that screen most lie between 37 and 81 meV.", "Electrons, at Γ: the conductivity mass is 0.26, and α uses ⟨√m⟩² = 0.25. Summed over the polar modes, α is 0.94, and with a mean phonon of 66 meV the length √(ħ/2mω) is 15.2 Å. The polaron is bound by 62.5 meV, and its mass is 0.30.", "Holes, at Γ: the conductivity mass is 1.2, and α uses ⟨√m⟩² = 1.2. Summed over the polar modes, α is 2.09, and with a mean phonon of 65 meV the length √(ħ/2mω) is 6.8 Å. The polaron is bound by 140 meV, and its mass is 2.1. With the band's anisotropy, the coupling adds to the polaron's mass, to first order, as α = 2.73 would in a round band. By direction and band, the masses run from about 0.28 to 3.5 or more, so one mass stands for them only roughly.", "Each band within 0.12 eV of an edge is calculated out to 0.4 Å⁻¹ from it, and interpolated smoothly between the calculated directions. The conductivity mass is from the carriers' mean squared speed in those bands, by Boltzmann's weights. Their kT is set to two fifths of the phonons' energy, so that a parabolic band's current would be carried at that energy.", "For the coupling and the range of masses, a band is taken as a parabola in each direction, which understates α and the polaron's mass where it flattens further out. Where it doesn't reach the phonons' energy, the parabola is fitted where it comes nearest to that, and is rough. In the coupling, a split-off band counts by its Boltzmann factor at 300 K, or is left out if it's over 0.04 eV away and flat in some direction. A polaron's mass is the conductivity mass times the factor that Feynman's whole solution gives for the ellipsoid that best fits its band."]}, "run_times": {"this_property": ["r²SCAN DFPT Γ-point phonons, permittivity and Born charges with their ground state (5 atoms, 288 k-points, 288-point k-mesh for the field's response in a reduced basis): 64 s on 16 vCPUs (AMD EPYC).", "r²SCAN single point with band energies, 2 runs (5 atoms, 196 k-points): 2 s (bands at 56 k-points) and 2 s (bands at 6 k-points) on 4 vCPUs (AMD EPYC).", "Together these used 17 vCPU-minutes."]}}